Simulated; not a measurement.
{"formula": "Ta5AuS", "space_group": "F-43m", "property": "orbital make-up of the electronic states", "method": {"name": "r²SCAN, with Löwdin's projections of the states", "program": "our DFT code", "known_error": "In our tests on 61 crystals, our DFT code and VASP agreed within 0.05 eV on a centre and 1 point on a share nine times in ten, but another choice of orbitals often changes a share by 10 to 60% of itself, and typically moves a centre by 0.1 eV, or by 0.3 for an early metal's d and 0.7 for a metal's p."}, "notes": ["Our DFT code projects the states on free atoms' orbitals, made orthogonal by Löwdin's method, and our own script averages over energy, so counts and shares are approximate.", "A shell's centre is the mean energy of the middle 80% of its filled states, over all its element's atoms, and its marks are the means around their 10% and 90% points. Its count includes its share of the bonds, so a formally empty shell has one too.", "Energies are from the Fermi level, and states are counted down to −12 eV, or −17 for Ta 5d and S 3p. A shell may have gaps between its marks, so its centre is a mean and needn't be a level. Weight in a distant band can pull a mark far out, and the centre too.", "Densities of states are of both spins, and are converged to about 5%, except beside narrow peaks and in dips. Those at the Fermi level are averaged over about 0.1 eV, so beside a steep edge they take in its tail.", "The rest of the states lies in shells that aren't named, such as most elements' outer s, or in no orbital, as between the atoms. Most metals' empty p shells aren't projected on, so their neighbours' counts and shares take in part of that weight.", "These states are calculated without spin–orbit coupling, which would split Au 5d and Ta 5d."], "values": {"filled_shells": {"Ta 5d": {"electrons_per_atom": 4.0, "centre_eV": -2.45, "lower_mark_eV": -6.1, "upper_mark_eV": -0.6}, "Au 5d": {"electrons_per_atom": 9.4, "centre_eV": -5.66, "lower_mark_eV": -6.5, "upper_mark_eV": -3.9}, "S 3p": {"electrons_per_atom": 4.4, "centre_eV": -6.66, "lower_mark_eV": -8.1, "upper_mark_eV": -3.6}}, "states_at_the_fermi_level_per_eV_per_atom": 0.5, "mean_states_per_eV_per_atom_in_ranges_from_the_fermi_level": {"−1.5 to 0 eV": 0.71, "−0.3 to 0 eV": 0.46, "0 to 0.3 eV": 0.48, "0 to 1.5 eV": 0.61}, "shares_at_the_fermi_level_percent": {"Ta 5d": 85, "Au 5d": 2, "S 3p": 2, "the rest": 10}, "states_at_the_fermi_level_per_eV_per_atom_of_its_element": {"Ta 5d": 0.6, "Au 5d": 0.081, "S 3p": 0.064}}, "structure": {"cell": {"a": 12.551}, "sites": [["Ta", "16e", 0.0818, 0.0818, 0.0818], ["Ta", "16e", 0.8676, 0.8676, 0.8676], ["Ta", "24f", 0.2768, 0, 0], ["Ta", "24g", 0.0515, 0.25, 0.25], ["Au", "16e", 0.6495, 0.6495, 0.6495], ["S", "16e", 0.3808, 0.3808, 0.3808]], "relaxed_in": "r²SCAN", "starting_structure": "a calculated one from the Materials Project"}, "ground_state": {"method": "r²SCAN", "program": "our DFT code", "energy_above_hull_meV_per_atom": 0, "magnetic_order": "none"}, "notes_on_the_results": {"notes": ["Within 1.5 eV of the Fermi level the density of states, per eV and atom and averaged over about 0.1 eV, is highest (1.17) at −1.40 eV. Within 1.5 eV of the Fermi level it is lowest (0.39) at −0.15 eV."]}, "run_times": {"this_property": ["Our DFT code, r²SCAN single point with density of states (28 atoms, 5×5×5 k-mesh, 9×9×9 k-mesh for the density of states): 2.6 min on 16 vCPUs (AMD EPYC)."]}}